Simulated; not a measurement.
{"formula": "Sr2GaTiO6", "space_group": "Fm-3m", "property": "Bader charges", "method": {"name": "r²SCAN, with Bader's analysis of the density", "program": "our DFT code", "known_error": "In our tests on over 100 crystals, our DFT code's and VASP's mean charges of an element differed by 0.01 e in the median, and by about 0.3 e at most, in perchlorates, where our DFT code's match a calculation with all the electrons."}, "notes": ["A Bader charge is not an oxidation state: in a salt it's usually smaller, and in an alloy it also counts how the atoms share the space.", "Our own script averages the atoms' charges, and gives any maximum of the density on a bond between two like atoms of a non-metal or metalloid to those atoms.", "Electrons between the atoms, as in an electride, count as an atom's unless the density has a maximum there.", "The remaining notes are on the crystal's structure and ground state.", "r²SCAN can give a metal moments that are too large, or that the real one lacks, and can choose the wrong order."], "caution": "The crystal's structure or ground state is in some doubt; see the notes after the results.", "structure": {"cell": {"a": 7.812}, "sites": [["Sr", "8c", 0.25, 0.25, 0.25], ["Ga", "4a", 0, 0, 0], ["Ti", "4b", 0.5, 0.5, 0.5], ["O", "24e", 0.2511, 0, 0]], "relaxed_in": "r²SCAN", "starting_structure": "a calculated one from the Alexandria database"}, "values": {"mean_charges_e": {"Sr": 1.63, "Ga": 2.03, "Ti": 2.33, "O": -1.27}, "mean_basin_volumes_Å3": {"Sr": 15.5, "Ga": 6.6, "Ti": 6.6, "O": 12.5}}, "ground_state": {"method": "r²SCAN", "program": "our DFT code", "energy_above_hull_meV_per_atom": 69, "magnetic_order": "ferromagnetic", "kind_of_order_is_decided_in_this_method": false}, "notes_on_the_results": {"notes": ["The remaining notes are on the crystal's structure and ground state.", "The magnetic order is undecided, since the lowest states are too close to rank with confidence.", "The crystal's carriers and moments are those of holes in its anions' p bands. A functional without exact exchange spreads such holes too far, and so can a hybrid on the same symmetric structure. A real crystal would probably trap them, on single anions or in bonds between two, and not be a magnetic metal."]}, "run_times": {"this_property": ["Our DFT code, r²SCAN single point with Bader charges (10 atoms, 9×9×9 k-mesh, spin-polarised): 52 s on 4 vCPUs (Intel Xeon)."]}}